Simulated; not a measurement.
{"formula": "YSc5Sb6", "space_group": "C2/m", "property": "plasma frequency and Fermi velocity", "method": {"name": "r²SCAN+rVV10", "program": "The DFT code and BoltzTraP2 26.3.1", "known_error": "In our tests on 28 metals, its plasma frequencies missed the measured ones by 13% in the median and were mostly too high, most of all in the magnets Fe and FeSn, at 1.7 and 2.6 times the measured."}, "notes": ["BoltzTraP2 interpolated the bands from 205 irreducible k-points. The sums over the Fermi surface are at 300 K, without spin–orbit coupling. The plasma frequency is Drude's, unscreened. All electrons are taken to have one mean free path λ, which isn't calculated. Correlations that make electrons heavier are left out."], "structure": {"cell": {"a": 7.246, "b": 12.545, "c": 7.251, "beta": 109.49}, "sites": [["Y", "2a", 0, 0, 0], ["Sc", "2d", 0, 0.5, 0.5], ["Sc", "4g", 0, 0.3323, 0], ["Sc", "4h", 0, 0.1629, 0.5], ["Sb", "4i", 0.2582, 0, 0.747], ["Sb", "8j", 0.2433, 0.3289, 0.7437]], "relaxed_in": "r²SCAN+rVV10", "starting_structure": "a calculated one from the Alexandria database"}, "values": {"plasma_frequency_eV": 2.6, "rms_fermi_velocity_1e5_m_per_s": 6.94, "resistivity_times_mean_free_path_1e-16_ohm_m2": 51.4, "lowest_plasma_frequency_eV": 2.55, "highest_plasma_frequency_eV": 2.64, "resistivity_times_mean_free_path_along_best_axis_1e-16_ohm_m2": 49.9, "resistivity_times_mean_free_path_along_worst_axis_1e-16_ohm_m2": 54.1}, "ground_state": {"method": "r²SCAN+rVV10", "program": "dft", "energy_above_hull_meV_per_atom": 9, "magnetic_order": "none"}, "notes_on_the_results": {"notes": ["The plasma frequency is 2.64 eV at 9° from a, 2.62 at 9° from the normal to the ab plane and 2.55 along b, with a root mean square of 2.60. On their own k-mesh, these sums have 0.14 states per eV and atom at the Fermi level.", "The resistivity times λ is 49.9 × 10⁻¹⁶ Ω m² at 14° from a, 50.4 at 14° from the normal to the ab plane and 54.1 along b, with a harmonic mean of 51.4."]}, "run_times": {"this_property": ["r²SCAN+rVV10 single point with band energies, 3 runs (12 atoms, 160 k-points): from 15 s (bands at 77 k-points) to 25 s (bands at 320 k-points) on 16 vCPUs (AMD EPYC), summing to 59 s.", "BoltzTraP2, band interpolation and Boltzmann transport, 2 runs (12 atoms, 6 bands): 6 s (205 irreducible k-points) and 7 s (77 irreducible k-points) on 4 vCPUs (AMD EPYC).", "Together these used 17 vCPU-minutes."]}}